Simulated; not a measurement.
{"formula": "BeBr2", "space_group": "Ibam", "property": "relaxed structure and ground state", "method": {"name": "vdW-DF-cx", "program": "VASP 6.6.1", "in_general": "The crystal is relaxed with density functional theory in VASP, a plane-wave PAW code, using vdW-DF-cx, a nonlocal van der Waals functional, with spin. DFT starts from a learned potential's guess (PET-MAD or PET-OMat) where that lies near the starting structure, and from the starting structure too where the guess goes far. A few collinear magnetic orders are tried wherever a moment survives, and the relaxation keeps the starting symmetry unless such an order lowers it. All this is at 0 K, for perfectly ordered crystals, without zero-point energy, spin–orbit coupling or a Hubbard U. VASP gives the energies, forces and stresses, and our own optimiser moves the atoms and the cell, with the stress corrected for the finite cutoff."}, "structure": {"cell": {"a": 5.562, "b": 10.51, "c": 5.54}, "sites": [["Be", "4a", 0, 0, 0.25], ["Br", "8j", 0.2169, 0.115, 0]], "relaxed_in": "vdW-DF-cx", "starting_structure": "a measured one from the Crystallography Open Database", "before_relaxation": {"space_group": "Ibam", "cell": {"a": 5.569, "b": 10.405, "c": 5.543}, "sites": [["Be", "4a", 0, 0, 0.25], ["Br", "8j", 0.2142, 0.115, 0]]}}, "values": {"volume_Å3_per_atom": 26.99, "density_g_per_cm3": 3.46, "formation_energy_eV_per_atom": -1.024, "band_gap_eV": 5.26, "least_direct_gap_eV": 5.45, "magnetic_order": "none"}, "measured": ["Measured at an unlisted temperature: a = 5.569 Å, b = 10.405 Å and c = 5.543 Å (Zhurnal Neorganicheskoi Khimii 45, 1619, 2000; COD 1526850). The relaxed volume is 0.8% larger. In the measured cell, the relaxed fractional coordinates put every atom within 0.02 Å of its measured place."], "notes_on_the_results": {"notes": ["Relaxed BeBr₂: space group Ibam, 6 atoms in the primitive cell, 26.99 Å³ per atom, 3.46 g/cm³", "Neighbours: Be has 4 Br at 2.20 Å [BeBr₄ tetrahedron, angles 102 to 113°]. Br has 2 Be at 2.20 Å (78° apart). The shortest Be–Be distance is 2.77 Å.", "The strongest bonds, judged by their lengths, form chains, and the shortest contact between those is Br–Br at 3.97 Å.", "Formation energy: −1.024 eV per atom, from hcp Be (space group P6_3/mmc) and solid Br₂ (space group Cmce).", "Magnetism: no moments survive from a start with parallel spins.", "Band gap (vdW-DF-cx): 5.26 eV, indirect, from a point near k = (0.54, 0, 0) to Γ. The least direct gap is 5.45 eV, at Γ. Here k is in the reciprocal axes of the conventional cell."]}, "run_times": {"this_calculation": ["VASP, vdW-DF-cx single point (6 atoms, 32 k-points, spin-polarised, light settings): 39 s on 16 vCPUs (Intel Xeon).", "The learned potential PET-OMat, finite-difference Hessian to precondition DFT's relaxation, 2 runs (6 atoms): 8 to 9 s each on 4 vCPUs (AMD EPYC).", "VASP, vdW-DF-cx relaxation, 2 runs (6 atoms): 73 s (128 k-points, 3 steps) and 78 s (32 k-points, 4 steps) on 16 vCPUs.", "VASP, vdW-DF-cx single point with band energies (6 atoms, 72 k-points, bands at 91 k-points): 46 s on 16 vCPUs (AMD EPYC).", "Together these used 64 vCPU-minutes."]}}